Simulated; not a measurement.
{"formula": "Tl3Y3USe8", "space_group": "R-3m", "property": "relaxed structure and formation energy", "method": {"name": "r²SCAN+rVV10", "program": "dft", "known_error": "On compounds of Pa to Cm in our tests, with or without rVV10, it missed over 50 measured formation enthalpies by 0.07 to 0.08 eV per atom and 147 volumes by 2.2% on average. Its competing phases and elements may have used any of our builds. Put on one zero, their energies agreed within 0.13 meV per atom in nine of ten, but about one magnetic run in fifty ended in another state."}, "notes": ["A learned potential took the relaxation's first steps, and DFT finished it. No distortion of lower symmetry was looked for, except any that an order of spins or orbitals brings, so the crystal may be unstable against one.", "In our tests the cohesive energies of 22 transition metals missed by 0.4 eV per atom on average, and a compound carries its elements' errors in proportion.", "In our tests the cohesive energies of Th to Cm missed by up to 1 eV per atom.", "Without spin–orbit coupling, which lowers free atoms of Tl, Pb, Bi and Po, the cohesive energy is too high.", "A label such as Se1 counts that element's sites, in the structure's order.", "The formation energy is relative to hcp Tl, hcp Y (ferromagnetic in r²SCAN+rVV10, unlike the real metal; the moments lower that metal by about 40 meV per Y atom), α-U and trigonal Se.", "A partly filled 5f shell has several states in r²SCAN, and a calculation can end in one that is up to 0.1 eV per atom above the lowest, with another gap and another ranking of the magnetic orders.", "The moments on uranium are the spins alone, without the orbital moment, which opposes the spin and is usually as large or larger. The real moments on uranium, and their order, may be quite different, or they may vanish.", "Uranium has no stable isotope, so this crystal is radioactive.", "r²SCAN+rVV10 can choose the wrong magnetic order, or give one to a crystal that really has none."], "caution": "Some of these results are doubtful; see the notes after them.", "structure": {"cell": {"a": 8.275, "c": 23.082}, "sites": [["Tl", "9d", 0.5, 0, 0.5], ["Y", "9e", 0.5, 0, 0], ["U", "3a", 0, 0, 0], ["Se", "6c", 0, 0, 0.2648], ["Se", "18h", 0.1659, 0.8341, 0.0682]], "relaxed_in": "r²SCAN+rVV10", "before_relaxation": {"source": "a calculated one from the Alexandria database", "space_group": "R-3m", "cell": {"a": 8.327, "c": 23.494}, "sites": [["Tl", "9d", 0.5, 0, 0.5], ["Y", "9e", 0.5, 0, 0], ["U", "3a", 0, 0, 0], ["Se", "6c", 0, 0, 0.2653], ["Se", "18h", 0.1645, 0.8355, 0.0671]]}}, "values": {"formation_energy_eV_per_atom": -1.574, "cohesive_energy_eV_per_atom": 4.75, "band_gap_eV": 0.79, "gap_is_direct": false, "least_direct_gap_eV": 0.83, "density_g_per_cm3": 6.37, "volume_Å3_per_atom": 30.42, "magnetic_order": "ferromagnetic", "kind_of_order_is_decided_in_this_method": false, "net_moment_μB_per_formula_unit": 2.0, "dimensions_of_bonding": 3, "is_polar": false, "nearest_neighbours_Å": {"U–Se": 2.85, "Y–Se": 2.87, "Tl–Se": 3.29}, "neighbours": {"Tl": "6 Se at 3.29 Å [TlSe₆ octahedron, angles 77 to 103°]", "Y": "6 Se at 2.87 Å [YSe₆ octahedron]", "U": "6 Se at 2.85 Å [USe₆ octahedron]", "Se1": "3 Y at 2.87 Å and 3 Tl at 3.29 Å", "Se2": "1 U at 2.85 Å, 2 Y at 2.87 Å and 2 Tl at 3.29 Å"}}, "notes_on_the_results": {"notes": ["Through its 6 Se, Tl shares edges with 4 Tl, 4 Y and 2 U, and corners with 6 Y. Through its 6 Se, Y shares edges with 4 Tl, 4 Y and 2 U, and corners with 6 Tl. Through its 6 Se, U shares edges with 6 Tl and 6 Y.", "No energy above the hull was calculated in this method.", "The magnetic order is undecided, since the lowest states are too close to rank with confidence. The spins lie 8.3 Å or more apart and hardly couple, so they would be paramagnetic at all but the lowest temperatures.", "An order of the f orbitals shifts atoms by up to 0.02 Å, which is averaged out in the structure that is given.", "Both edges of the gap belong to the majority spin. Its gap is called direct or indirect in the zone of the calculated cell, which is twice as large as the crystal's primitive cell and folds its bands. r²SCAN puts the filled 5f levels of uranium too high and the empty ones too low, so the real gap may be much wider than r²SCAN's. The calculation leaves out spin–orbit coupling, which may narrow or close its gap. In our tests on 202 insulators with thallium, it took 0.15 eV off the gap in the median, and up to 1.0.", "The f electrons can settle in several states here, and a plain start needn't reach the lowest. So after a first relaxation and search of the magnetic orders, the DFT code searched for it, on coarse settings and with no symmetry imposed. The r²SCAN+rVV10 structure and order were then found again, starting from that search's orbitals, which may have less symmetry than the structure that is given. A lower state may still exist, as in a larger cell. Each search of the orbitals was also tried with a negligible U, of 10⁻⁶ eV, which can change where it ends. The crystal isn't compared with competing phases, since their orbitals weren't searched in that way. The ground state wasn't run with spin–orbit coupling, since such a run can't be started from chosen orbitals here."]}, "run_times": {"relaxation_and_ground_state": ["The learned potential PET-OMat, first guess at the structure, which DFT may not use (15 atoms): 7 s on 4 vCPUs (AMD EPYC).", "r²SCAN+rVV10 single point, 2 runs (15 atoms): 22 s (100 k-points, light settings) and 49 s (25 k-points, spin-polarised) on 4 vCPUs (Intel Xeon).", "r²SCAN+rVV10 single point, 5 runs (spin-polarised): from 18 s (15 atoms, 50 k-points, light settings) to 67 s (30 atoms, 64 k-points, light settings) on 16 vCPUs (Intel Xeon), summing to 3.9 min.", "r²SCAN+rVV10 relaxation, 9 runs (spin-polarised): from 2.8 min (15 atoms, 6×6×6 k-mesh, 2 steps) to 29 min (30 atoms, 24 k-points, 7 steps) on 16 vCPUs (Intel Xeon), summing to 1.9 h.", "r²SCAN+rVV10 single point, 10 runs (spin-polarised): from 31 s (15 atoms, 100 k-points, light settings) to 22 min (60 atoms, 12 k-points) on 16 vCPUs (Intel Xeon), summing to 67 min.", "r²SCAN+rVV10 single point, 7 runs: from 76 s (15 atoms, 50 k-points, spin-polarised, light settings) to 23 min (30 atoms, 24 k-points, spin-polarised) on 4 vCPUs (Intel Xeon), summing to 53 min.", "r²SCAN+rVV10 relaxation, with its SCF unconverged (15 atoms, 48 k-points, spin-polarised): 3.4 min on 16 vCPUs (Intel Xeon).", "r²SCAN+rVV10 search for the lowest filling of the orbitals, 2 runs (30 atoms, 4 k-points, spin-polarised, light settings): 4.0 to 8.8 min each on 8 vCPUs (Intel Xeon).", "r²SCAN+rVV10 search for the lowest filling of the orbitals (30 atoms, 4 k-points, spin-polarised, light settings): 2.7 min on 4 vCPUs (Intel Xeon).", "r²SCAN+rVV10 search for the lowest filling of the orbitals, 2 runs (60 atoms, 2 k-points, spin-polarised, light settings): 9.8 to 17 min each on 16 vCPUs (Intel Xeon).", "r²SCAN+rVV10 search for the lowest filling of the orbitals, with its SCF unconverged (30 atoms, 4 k-points, spin-polarised, light settings): 35 min on 4 vCPUs (Intel Xeon).", "r²SCAN+rVV10 single point with band energies, 2 runs (30 atoms, 48 k-points, spin-polarised): 11 min (bands at 31 k-points) and 12 min (bands at 73 k-points) on 16 vCPUs (Intel Xeon).", "Together these used 71 vCPU-hours."]}}